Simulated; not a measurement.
{"formula": "K2Zr(BO3)2", "space_group": "R-3m", "property": "Seebeck coefficient against doping and temperature", "of": {"carriers": "holes"}, "method": {"name": "Boltzmann equation at a constant relaxation time, on HSE06's bands with spin–orbit coupling, as our own script fitted them to its levels and r²SCAN's", "program": "The DFT code and BoltzTraP2 26.3.1", "known_error": "In our only tests with gaps over 1 eV in r²SCAN, on three oxides and TiCoSb, whose gaps reach 2.2 eV, it fell short of all 14 measured coefficients, typically by a third."}, "notes": ["BoltzTraP2 interpolated the bands from 76 k-points that symmetry leaves distinct, and misses further points near the edges by about 1 meV.", "Each mass is that of one parabolic band with as many holes and the same conductivity or Seebeck coefficient.", "While one sign of carrier conducts, the coefficient depends on how the relaxation time changes with energy, and not on its length. The second set of values has scattering in proportion to the density of states, which in doped crystals missed measurements by more, nearly always falling short, and sometimes had the wrong sign.", "The highest power factor is sought among the dopings of 10¹⁷ to 10²¹ per cm³ that give the coefficient the carriers' own sign, and leave the Fermi level within 0.5 eV of the gap.", "Doping only moves the Fermi level in the static crystal's bands, which is crude at 10²¹ per cm³. Phonon drag and polarons are left out, and whether the crystal can be so doped or so heated isn't calculated.", "The remaining notes are on the crystal's structure and ground state.", "The gap in r²SCAN is typically 20 to 30% too narrow, by our tests."], "caution": "Some of these results are doubtful; see the notes after them.", "structure": {"cell": {"a": 5.297, "c": 17.456}, "sites": [["K", "6c", 0, 0, 0.21], ["Zr", "3a", 0, 0, 0], ["B", "6c", 0, 0, 0.404], ["O", "18h", 0.15, 0.85, 0.5955]], "relaxed_in": "r²SCAN", "starting_structure": "a measured one from the Crystallography Open Database"}, "values": {"net_doping_per_cm3": [1e+18, 1e+19, 1e+20, 1e+21], "seebeck_coefficient_microvolt_per_K": {"300 K": [618, 420, 227, 58], "600 K": [688, 490, 293, 105], "900 K": [728, 530, 332, 141]}, "seebeck_coefficient_with_scattering_by_density_of_states_microvolt_per_K": {"300 K": [577, 380, 196, 51], "600 K": [665, 467, 272, 88], "900 K": [703, 504, 307, 112]}, "seebeck_coefficient_by_axis_microvolt_per_K": {"a": {"300 K": [620, 422, 228, 59], "600 K": [689, 491, 294, 105], "900 K": [729, 531, 333, 142]}, "c": {"300 K": [554, 356, 160, 14], "600 K": [618, 420, 223, 52], "900 K": [666, 468, 271, 102]}}, "conductivity_over_relaxation_time_1e18_per_ohm_m_s": {"300 K": [0.016, 0.16, 1.6, 15], "600 K": [0.015, 0.15, 1.5, 14], "900 K": [0.014, 0.14, 1.4, 13]}, "conductivity_over_relaxation_time_by_axis_1e18_per_ohm_m_s": {"a": {"300 K": [0.024, 0.24, 2.4, 22], "600 K": [0.023, 0.23, 2.2, 21], "900 K": [0.021, 0.21, 2.1, 20]}, "c": {"300 K": [0.001, 0.01, 0.087, 0.27], "600 K": [0.00056, 0.0056, 0.051, 0.25], "900 K": [0.00039, 0.0038, 0.036, 0.23]}}, "fermi_level_below_the_valence_band_top_eV": {"300 K": [-0.12, -0.06, 0.0, 0.14], "600 K": [-0.3, -0.18, -0.05, 0.13], "900 K": [-0.49, -0.31, -0.12, 0.11]}, "conductivity_mass_in_electron_masses": {"300 K": [1.7, 1.7, 1.8, 1.9], "600 K": [1.9, 1.9, 1.9, 2.0], "900 K": [2.0, 2.0, 2.0, 2.1]}, "seebeck_mass_in_electron_masses": {"300 K": [2.6, 2.6, 2.6, 2.0], "600 K": [2.3, 2.3, 2.2, 1.9], "900 K": [2.1, 2.1, 2.0, 1.9]}, "highest_power_factor_over_relaxation_time_1e10_W_per_m_K2_s": {"300 K": 9.3, "600 K": 18, "900 K": 27}, "doping_at_that_power_factor_per_cm3": {"300 K": 2e+20, "600 K": 4e+20, "900 K": 7e+20}, "seebeck_coefficient_at_that_power_factor_microvolt_per_K": {"300 K": 159, "600 K": 167, "900 K": 168}, "gap_of_these_bands_eV": 5.3}, "ground_state": {"method": "r²SCAN", "program": "dft", "energy_above_hull_meV_per_atom": 0, "magnetic_order": "none"}, "notes_on_the_results": {"notes": ["The bands are r²SCAN's, corrected by a fit to HSE06's own levels at 44 k-points. Near the edges the fit misses a point that is left out of it by about 1 meV, on average.", "The bands have a gap of 5.30 eV, against a gap of 4.14 eV in r²SCAN with spin–orbit coupling.", "Within 0.3 eV of their top, the valence bands have maxima at Γ (one valley).", "The values without an axis are for grains of all orientations side by side. It can conduct under 5% as well along c as it does at best, so the coefficient there is of little use."]}, "run_times": {"this_property": ["r²SCAN+SOC single point with band energies, 3 runs (11 atoms, 108 k-points): from 6 s (bands at 10 k-points) to 11 s (bands at 64 k-points) on 16 vCPUs (AMD EPYC), summing to 25 s.", "Gaussian-process model of a hybrid's correction to the bands, 3 runs: 1 s each on 4 vCPUs (Intel Xeon), summing to 3 s.", "HSE06+SOC single point with band energies, 2 runs (11 atoms, 50 k-points, light settings): 71 s (bands at 19 k-points) and 75 s (bands at 15 k-points) on 16 vCPUs (AMD EPYC).", "BoltzTraP2, band interpolation and Boltzmann transport (11 atoms, 7 bands, 76 irreducible k-points): 5 s on 4 vCPUs (AMD EPYC).", "BoltzTraP2, band interpolation and search for valleys (11 atoms, 7 bands, 76 irreducible k-points): 2 s on 4 vCPUs (AMD EPYC).", "Together these used 46 vCPU-minutes."]}}